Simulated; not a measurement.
{"formula": "TbTmH2Br4", "space_group": "P-6m2", "property": "relaxed structure and formation energy", "method": {"name": "r²SCAN+rVV10", "program": "our DFT code", "known_error": "On layered crystals in our tests, it missed measured formation enthalpies by 0.08 eV per atom and volumes by 1.9% on average. Its competing phases and elements may have used any of our builds. Put on one zero, their energies agreed within 0.13 meV per atom in nine of ten, but about one magnetic run in fifty ended in another state."}, "notes": ["A learned potential took the relaxation's first steps, and DFT finished it. No distortion of lower symmetry was looked for, except any that an order of spins or orbitals brings, so the crystal may be unstable against one.", "The hull is built from a list of measured and predicted phases of these elements, in the same method. Most of those were relaxed by a learned potential and then loosely by DFT, which in a few left the potential's cell as it was.", "The formation energy leaves out zero-point energy, which matters with so much hydrogen.", "A label such as H1 counts that element's sites, in the structure's order.", "Our list of phases has no other structure of this formula, so none was compared.", "Tb and Tm are calculated as trivalent, with their 4f electrons held in the core, so those moments and levels are left out. Their PAW files are pslibrary's, regenerated with an added f projector that was set by agreement with VASP.", "Holding 4f in the core leaves false steps in formation energy from one lanthanide to the next. The energy above the hull mostly cancels these steps. A frozen 4f shell overstates the lanthanides' contraction. In our r²SCAN tests against measured cells, insulators' volumes were typically 2% too large with Pr or Nd and 1 to 2% too small with Dy to Tm, against 0.5% too large with Y, La or Lu. Tm's empty 4f level may really lie below the conduction band, and narrow the gap.", "The gap in r²SCAN+rVV10 is usually too narrow, unless a real 4f level lies inside it."], "values": {"formation_energy_eV_per_atom": -1.758, "energy_above_hull_meV_per_atom": 2, "band_gap_eV": 4.03, "gap_is_direct": false, "least_direct_gap_eV": 4.16, "density_g_per_cm3": 6.23, "volume_Å3_per_atom": 21.63, "magnetic_order_without_4f_moments": "none", "dimensions_of_bonding": 2, "is_polar": false, "nearest_neighbours_Å": {"Tb–H": 2.18, "Tm–H": 2.18, "Tm–Br": 2.88, "Tb–Br": 2.91}, "neighbours": {"Tb": "3 H at 2.18 Å and 6 Br at 2.91 Å", "Tm": "3 H at 2.18 Å and 6 Br at 2.88 Å", "H1": "3 Tb at 2.18 Å", "H2": "3 Tm at 2.18 Å", "Br1": "3 Tm at 2.88 Å", "Br2": "3 Tb at 2.91 Å"}, "shortest_distances_of_other_pairs_Å": {"Tb–Tb": 3.78, "Tm–Tm": 3.78}, "lowest_mixture_of_other_formulas": [{"formula": "TbHBr2", "space_group": "P6_3/mmc", "share_of_atoms": 0.5, "formation_energy_eV_per_atom": -1.776, "structure_is_by_analogy": true}, {"formula": "TmHBr2", "space_group": "P6_3/mmc", "share_of_atoms": 0.5, "formation_energy_eV_per_atom": -1.745, "structure_is_by_analogy": true}], "energy_above_that_mixture_meV_per_atom": 2}, "structure": {"cell": {"a": 3.782, "c": 13.966}, "sites": [["Tb", "1a", 0, 0, 0], ["Tm", "1b", 0, 0, 0.5], ["H", "1c", "1/3", "2/3", 0], ["H", "1f", "2/3", "1/3", 0.5], ["Br", "2h", "1/3", "2/3", 0.3657], ["Br", "2i", "2/3", "1/3", 0.1378]], "relaxed_in": "r²SCAN+rVV10", "before_relaxation": {"source": "a calculated one from the Open Quantum Materials Database", "space_group": "P-6m2", "cell": {"a": 3.813, "c": 14.776}, "sites": [["Tb", "1a", 0, 0, 0], ["Tm", "1b", 0, 0, 0.5], ["H", "1c", "1/3", "2/3", 0], ["H", "1f", "2/3", "1/3", 0.5], ["Br", "2h", "1/3", "2/3", 0.3725], ["Br", "2i", "2/3", "1/3", 0.1307]]}}, "notes_on_the_results": {"notes": ["Through its 3 H and 6 Br, Tb shares faces with 6 Tb. Through its 3 H and 6 Br, Tm shares faces with 6 Tm.", "The strongest bonds, judged by their lengths, form layers, and the shortest contact between those is Br–Br at 3.86 Å.", "The formation energy is relative to hcp Tb (taken without spin, though weak 5d moments would lower that metal by about 20 meV per atom in r²SCAN with 4f frozen), hcp Tm (taken without spin, though weak 5d moments would lower that metal by about 25 meV per atom in r²SCAN with 4f frozen), H₂ molecules and solid Br₂.", "No moments survive from a start with parallel spins.", "The band gap is indirect, from Γ to a point near k = (0.15, 0.03, 0). The least direct gap lies at Γ. Here k is in the reciprocal axes of the conventional cell."]}, "run_times": {"relaxation_and_ground_state": ["The learned potential PET-OMat, first guess at the structure, which DFT may not use (8 atoms): 13 s on 4 vCPUs (AMD EPYC).", "Our DFT code, r²SCAN+rVV10 single point (8 atoms, 72 k-points, spin-polarised): 14 s on 4 vCPUs (Intel Xeon).", "Our DFT code, r²SCAN+rVV10 relaxation, 2 runs (8 atoms, 72 k-points): 7 s (2 steps) and 19 s (7 steps) on 4 vCPUs (Intel Xeon).", "Our DFT code, r²SCAN+rVV10 relaxation (8 atoms, 300 k-points, 2 steps): 7 s on 16 vCPUs (Intel Xeon).", "Our DFT code, r²SCAN+rVV10 single point with band energies, 2 runs (8 atoms, 72 k-points): 11 s (bands at 14 k-points) and 15 s (bands at 57 k-points) on 4 vCPUs (Intel Xeon).", "Together these used 7.1 vCPU-minutes."]}}